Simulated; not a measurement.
{"material": "amorphous Si₀.₅Y₀.₅O₁.₅N₀.₁₇ on 4H-SiC", "family": "amorphous insulators on GaN and silicon carbide", "design": {"channel": "4H-SiC", "host": "Si", "guest": "Y", "share": 0.5, "nitrogen": 0.1}, "what": "one periodic stack of amorphous Si₀.₅Y₀.₅O₁.₅N₀.₁₇ and 4H-SiC(0001), with two interfaces", "formula": "Y19C120H24N7O68Si139", "method": "Quenched from the melt with the learned potential PET-MAD, and partly relaxed in r²SCAN with the channel's inner planes held. The barriers use this stack's line-up, HSE06 edges for the channel, and dielectric-dependent PBE0 edges for the vibrating glass. The channel is two mirrored halves, whose backs are capped with hydrogen and face each other across a gap.", "check_against_measurements": {"summary": "Barriers for holes were compared with 18 photoemission values from three groups, mostly of simple oxides on GaN. A change of insulator within one group's values was 0.63 eV off, against 1.03 eV for predicting no change, but among the metal oxides alone it was hardly better than predicting no change. Barriers for electrons failed the same check (1.6 eV off, no better than no change), and oxynitrides, the interface's own dipole and the other properties are unchecked.", "properties": {"barrier for holes": {"bar": "missed, with an error in a change of 0.63 eV, where 0.5 was allowed and predicting no change gives 1.03", "least_change_taken_as_resolved": "0.65 eV"}}, "failed": {"barrier for electrons": "an error in a change of 1.63 eV, against a bar of 0.50 and 1.60 for predicting no change"}}, "known_limit": "Against 12 measured cases on GaN and SiC, ten of this method's conduction edges were within about 0.8 eV, as often high as low. MgO's was about 3 eV too low, and that of an oxide of Al and Ti 1.5 eV too high. So a change in the barrier for electrons between insulators was no better than predicting none.", "caveats": ["By our own rule, a cell is partly crystallised if its cations' strongest Bragg peak is over half a perfect crystal's. Glassy ones have 0.15 to 0.4 of it, and some lie between.", "The hybrid's gaps of these glasses can miss those of real films by about 2 eV either way. Silica's is 9.9 eV against a measured 8.9 (Afanas'ev and Stesmans, 2000), and MgO's barriers on GaN are 2.3 eV for holes and 0.1 for electrons, against a measured 1.2 and 2.8 (Supardan and colleagues, 2019)."], "against_photoemission": "This very pair wasn't compared. In the check's SiO₂ on 4H-SiC, the insulator's conduction edge over the channel's valence edge is 0.13 eV above one group's measured value, and the barrier for holes is 0.88 eV above one group's measured value. Nitrogen moves the valence edge, and this design may miss by another amount.", "quench_ps": 13.8, "partly_crystallised": false, "strongest_bragg_peak_of_the_cations": 0.233, "barriers_ev": {"electrons": 1.63, "holes": 1.737}, "r2scan_gap_at_one_k_point_ev": 2.472, "largest_force_left_ev_angstrom": 0.138, "structure_from_learned_potential": {"lattice_angstrom": [[9.228, 5.328, 0.0], [-9.228, 5.328, 0.0], [0.0, 0.0, 45.207]], "sites_fractional": [["Si", 0.9964, 0.4959, 0.605], ["Si", 0.1625, 0.8327, 0.6049], ["Si", 0.0006, 0.9968, 0.606], ["Si", 0.1666, 0.3381, 0.6051], ["Si", 0.3327, 0.6734, 0.6091], ["Si", 0.3407, 0.1806, 0.6095], ["Si", 0.4993, 0.5048, 0.6059], ["Si", 0.6724, 0.8379, 0.6066], ["Si", 0.5054, 0.0085, 0.6079], ["Si", 0.6696, 0.34, 0.6058], ["Si", 0.8395, 0.6685, 0.6048], ["Si", 0.837, 0.1652, 0.6063], ["C", 0.1653, 0.6668, 0.5928], ["C", 0.335, 0.0057, 0.5952], ["C", 0.1691, 0.1688, 0.5942], ["C", 0.3337, 0.5066, 0.5927], ["C", 0.5028, 0.8383, 0.5944], ["C", 0.5009, 0.3383, 0.5921], ["C", 0.6691, 0.6695, 0.5933], ["C", 0.8365, 0.0006, 0.5918], ["C", 0.6702, 0.1699, 0.5931], ["C", 0.8355, 0.5021, 0.5909], ["C", 0.0017, 0.8357, 0.5903], ["C", 0.9989, 0.3322, 0.591], ["Si", 0.1664, 0.6663, 0.5507], ["Si", 0.334, 0.0019, 0.5515], ["Si", 0.1675, 0.1669, 0.5512], ["Si", 0.3333, 0.5017, 0.5508], ["Si", 0.5004, 0.8343, 0.5514], ["Si", 0.4995, 0.3338, 0.5506], ["Si", 0.6669, 0.6671, 0.5508], ["Si", 0.8338, 0.0001, 0.5503], ["Si", 0.6673, 0.1668, 0.5509], ["Si", 0.8337, 0.5002, 0.5499], ["Si", 0.0002, 0.8336, 0.5495], ["Si", 0.9993, 0.3328, 0.5499], ["C", 0.1667, 0.5, 0.5367], ["C", 0.3333, 0.8333, 0.5367], ["C", 0.1667, 1.0, 0.5367], ["C", 0.3333, 0.3333, 0.5367], ["C", 0.5, 0.6667, 0.5367], ["C", 0.5, 0.1667, 0.5367], ["C", 0.6667, 0.5, 0.5367], ["C", 0.8333, 0.8333, 0.5367], ["C", 0.6667, 1.0, 0.5367], ["C", 0.8333, 0.3333, 0.5367], ["C", 0.0, 0.6667, 0.5367], ["C", 0.0, 0.1667, 0.5367], ["Si", 0.1667, 0.5, 0.4948], ["Si", 0.3333, 0.8333, 0.4948], ["Si", 0.1667, 1.0, 0.4948], ["Si", 0.3333, 0.3333, 0.4948], ["Si", 0.5, 0.6667, 0.4948], ["Si", 0.5, 0.1667, 0.4948], ["Si", 0.6667, 0.5, 0.4948], ["Si", 0.8333, 0.8333, 0.4948], ["Si", 0.6667, 1.0, 0.4948], ["Si", 0.8333, 0.3333, 0.4948], ["Si", 0.0, 0.6667, 0.4948], ["Si", 0.0, 0.1667, 0.4948], ["C", 0.1667, 0.6667, 0.4809], ["C", 0.3333, 0.0, 0.4809], ["C", 0.1667, 0.1667, 0.4809], ["C", 0.3333, 0.5, 0.4809], ["C", 0.5, 0.8333, 0.4809], ["C", 0.5, 0.3333, 0.4809], ["C", 0.6667, 0.6667, 0.4809], ["C", 0.8333, 0.0, 0.4809], ["C", 0.6667, 0.1667, 0.4809], ["C", 0.8333, 0.5, 0.4809], ["C", 0.0, 0.8333, 0.4809], ["C", 0.0, 0.3333, 0.4809], ["Si", 0.1667, 0.6667, 0.4391], ["Si", 0.3333, 0.0, 0.4391], ["Si", 0.1667, 0.1667, 0.4391], ["Si", 0.3333, 0.5, 0.4391], ["Si", 0.5, 0.8333, 0.4391], ["Si", 0.5, 0.3333, 0.4391], ["Si", 0.6667, 0.6667, 0.4391], ["Si", 0.8333, 0.0, 0.4391], ["Si", 0.6667, 0.1667, 0.4391], ["Si", 0.8333, 0.5, 0.4391], ["Si", 0.0, 0.8333, 0.4391], ["Si", 0.0, 0.3333, 0.4391], ["C", 1.0, 0.5, 0.4253], ["C", 0.1667, 0.8333, 0.4253], ["C", 0.0, 0.0, 0.4253], ["C", 0.1667, 0.3333, 0.4253], ["C", 0.3333, 0.6667, 0.4253], ["C", 0.3333, 0.1667, 0.4253], ["C", 0.5, 0.5, 0.4253], ["C", 0.6667, 0.8333, 0.4253], ["C", 0.5, 1.0, 0.4253], ["C", 0.6667, 0.3333, 0.4253], ["C", 0.8333, 0.6667, 0.4253], ["C", 0.8333, 0.1667, 0.4253], ["Si", 1.0, 0.5, 0.3834], ["Si", 0.1667, 0.8333, 0.3834], ["Si", 0.0, 0.0, 0.3834], ["Si", 0.1667, 0.3333, 0.3834], ["Si", 0.3333, 0.6667, 0.3834], ["Si", 0.3333, 0.1667, 0.3834], ["Si", 0.5, 0.5, 0.3834], ["Si", 0.6667, 0.8333, 0.3834], ["Si", 0.5, 1.0, 0.3834], ["Si", 0.6667, 0.3333, 0.3834], ["Si", 0.8333, 0.6667, 0.3834], ["Si", 0.8333, 0.1667, 0.3834], ["C", 0.1667, 0.6667, 0.3695], ["C", 0.3333, 0.0, 0.3695], ["C", 0.1667, 0.1667, 0.3695], ["C", 0.3333, 0.5, 0.3695], ["C", 0.5, 0.8333, 0.3695], ["C", 0.5, 0.3333, 0.3695], ["C", 0.6667, 0.6667, 0.3695], ["C", 0.8333, 0.0, 0.3695], ["C", 0.6667, 0.1667, 0.3695], ["C", 0.8333, 0.5, 0.3695], ["C", 0.0, 0.8333, 0.3695], ["C", 0.0, 0.3333, 0.3695], ["H", 0.1667, 0.6667, 0.3458], ["H", 0.3333, 0.0, 0.3458], ["H", 0.1667, 0.1667, 0.3458], ["H", 0.3333, 0.5, 0.3458], ["H", 0.5, 0.8333, 0.3458], ["H", 0.5, 0.3333, 0.3458], ["H", 0.6667, 0.6667, 0.3458], ["H", 0.8333, 0.0, 0.3458], ["H", 0.6667, 0.1667, 0.3458], ["H", 0.8333, 0.5, 0.3458], ["H", 0.0, 0.8333, 0.3458], ["H", 0.0, 0.3333, 0.3458], ["Si", 0.9997, 0.5018, 1.0], ["Si", 0.1614, 0.8293, 0.004], ["Si", 0.9945, 0.9976, 0.0], ["Si", 0.1694, 0.3371, 0.0001], ["Si", 0.3339, 0.6657, 0.9971], ["Si", 0.3282, 0.161, 0.9998], ["Si", 0.4982, 0.4992, 0.9962], ["Si", 0.6649, 0.8346, 0.0011], ["Si", 0.4921, 0.995, 0.0022], ["Si", 0.6592, 0.3263, 0.9967], ["Si", 0.8319, 0.6645, 0.9993], ["Si", 0.8326, 0.1637, 0.9998], ["C", 0.1666, 0.6638, 0.0146], ["C", 0.3291, 0.9983, 0.016], ["C", 0.1632, 0.1647, 0.0128], ["C", 0.3355, 0.5015, 0.0138], ["C", 0.4975, 0.8315, 0.0139], ["C", 0.497, 0.3309, 0.0116], ["C", 0.6655, 0.6653, 0.0119], ["C", 0.8316, 0.9993, 0.0151], ["C", 0.664, 0.1643, 0.0123], ["C", 0.8273, 0.4949, 0.0125], ["C", 0.9939, 0.8312, 0.0147], ["C", 0.9981, 0.333, 0.0126], ["Si", 0.1673, 0.6655, 0.0559], ["Si", 0.3328, 0.0, 0.0568], ["Si", 0.1663, 0.1665, 0.0553], ["Si", 0.3343, 0.5007, 0.0551], ["Si", 0.499, 0.8323, 0.0558], ["Si", 0.4996, 0.3334, 0.0546], ["Si", 0.6662, 0.6659, 0.055], ["Si", 0.8332, 1.0, 0.0562], ["Si", 0.6665, 0.1669, 0.0553], ["Si", 0.8316, 0.4987, 0.0551], ["Si", 0.9982, 0.8329, 0.0562], ["Si", 1.0, 0.3337, 0.0553], ["C", 0.1667, 0.5, 0.0695], ["C", 0.3333, 0.8333, 0.0695], ["C", 0.1667, 1.0, 0.0695], ["C", 0.3333, 0.3333, 0.0695], ["C", 0.5, 0.6667, 0.0695], ["C", 0.5, 0.1667, 0.0695], ["C", 0.6667, 0.5, 0.0695], ["C", 0.8333, 0.8333, 0.0695], ["C", 0.6667, 1.0, 0.0695], ["C", 0.8333, 0.3333, 0.0695], ["C", 0.0, 0.6667, 0.0695], ["C", 0.0, 0.1667, 0.0695], ["Si", 0.1667, 0.5, 0.1114], ["Si", 0.3333, 0.8333, 0.1114], ["Si", 0.1667, 1.0, 0.1114], ["Si", 0.3333, 0.3333, 0.1114], ["Si", 0.5, 0.6667, 0.1114], ["Si", 0.5, 0.1667, 0.1114], ["Si", 0.6667, 0.5, 0.1114], ["Si", 0.8333, 0.8333, 0.1114], ["Si", 0.6667, 1.0, 0.1114], ["Si", 0.8333, 0.3333, 0.1114], ["Si", 0.0, 0.6667, 0.1114], ["Si", 0.0, 0.1667, 0.1114], ["C", 0.1667, 0.6667, 0.1253], ["C", 0.3333, 0.0, 0.1253], ["C", 0.1667, 0.1667, 0.1253], ["C", 0.3333, 0.5, 0.1253], ["C", 0.5, 0.8333, 0.1253], ["C", 0.5, 0.3333, 0.1253], ["C", 0.6667, 0.6667, 0.1253], ["C", 0.8333, 0.0, 0.1253], ["C", 0.6667, 0.1667, 0.1253], ["C", 0.8333, 0.5, 0.1253], ["C", 0.0, 0.8333, 0.1253], ["C", 0.0, 0.3333, 0.1253], ["Si", 0.1667, 0.6667, 0.1671], ["Si", 0.3333, 0.0, 0.1671], ["Si", 0.1667, 0.1667, 0.1671], ["Si", 0.3333, 0.5, 0.1671], ["Si", 0.5, 0.8333, 0.1671], ["Si", 0.5, 0.3333, 0.1671], ["Si", 0.6667, 0.6667, 0.1671], ["Si", 0.8333, 0.0, 0.1671], ["Si", 0.6667, 0.1667, 0.1671], ["Si", 0.8333, 0.5, 0.1671], ["Si", 0.0, 0.8333, 0.1671], ["Si", 0.0, 0.3333, 0.1671], ["C", 1.0, 0.5, 0.1809], ["C", 0.1667, 0.8333, 0.1809], ["C", 0.0, 0.0, 0.1809], ["C", 0.1667, 0.3333, 0.1809], ["C", 0.3333, 0.6667, 0.1809], ["C", 0.3333, 0.1667, 0.1809], ["C", 0.5, 0.5, 0.1809], ["C", 0.6667, 0.8333, 0.1809], ["C", 0.5, 1.0, 0.1809], ["C", 0.6667, 0.3333, 0.1809], ["C", 0.8333, 0.6667, 0.1809], ["C", 0.8333, 0.1667, 0.1809], ["Si", 1.0, 0.5, 0.2228], ["Si", 0.1667, 0.8333, 0.2228], ["Si", 0.0, 0.0, 0.2228], ["Si", 0.1667, 0.3333, 0.2228], ["Si", 0.3333, 0.6667, 0.2228], ["Si", 0.3333, 0.1667, 0.2228], ["Si", 0.5, 0.5, 0.2228], ["Si", 0.6667, 0.8333, 0.2228], ["Si", 0.5, 1.0, 0.2228], ["Si", 0.6667, 0.3333, 0.2228], ["Si", 0.8333, 0.6667, 0.2228], ["Si", 0.8333, 0.1667, 0.2228], ["C", 0.1667, 0.6667, 0.2367], ["C", 0.3333, 0.0, 0.2367], ["C", 0.1667, 0.1667, 0.2367], ["C", 0.3333, 0.5, 0.2367], ["C", 0.5, 0.8333, 0.2367], ["C", 0.5, 0.3333, 0.2367], ["C", 0.6667, 0.6667, 0.2367], ["C", 0.8333, 0.0, 0.2367], ["C", 0.6667, 0.1667, 0.2367], ["C", 0.8333, 0.5, 0.2367], ["C", 0.0, 0.8333, 0.2367], ["C", 0.0, 0.3333, 0.2367], ["H", 0.1667, 0.6667, 0.2604], ["H", 0.3333, 0.0, 0.2604], ["H", 0.1667, 0.1667, 0.2604], ["H", 0.3333, 0.5, 0.2604], ["H", 0.5, 0.8333, 0.2604], ["H", 0.5, 0.3333, 0.2604], ["H", 0.6667, 0.6667, 0.2604], ["H", 0.8333, 0.0, 0.2604], ["H", 0.6667, 0.1667, 0.2604], ["H", 0.8333, 0.5, 0.2604], ["H", 0.0, 0.8333, 0.2604], ["H", 0.0, 0.3333, 0.2604], ["N", 0.8263, 0.508, 0.7315], ["O", 0.311, 0.135, 0.8475], ["O", 0.4922, 0.2834, 0.7482], ["O", 0.9293, 0.0372, 0.8493], ["O", 0.8345, 0.1443, 0.9634], ["O", 0.0701, 0.7761, 0.7507], ["Y", 0.9897, 0.25, 0.8342], ["O", 0.2261, 0.9796, 0.7916], ["O", 0.6722, 0.3553, 0.6406], ["O", 0.5979, 0.2938, 0.8075], ["O", 0.3088, 0.9376, 0.9187], ["O", 0.1183, 0.6482, 0.7061], ["Si", 0.4349, 0.718, 0.8723], ["O", 0.8857, 0.0065, 0.6934], ["O", 0.6506, 0.9838, 0.6865], ["Si", 0.1757, 0.4585, 0.8918], ["Y", 0.8501, 0.1802, 0.7159], ["O", 0.1533, 0.1036, 0.7435], ["Si", 0.8823, 0.4149, 0.8844], ["Si", 0.1328, 0.2176, 0.7652], ["O", 0.509, 0.0272, 0.6448], ["O", 0.7767, 0.7895, 0.7534], ["O", 0.7811, 0.9712, 0.9154], ["Y", 0.6482, 0.5674, 0.9159], ["O", 0.4931, 0.6913, 0.8421], ["Si", 0.003, 0.8365, 0.6614], ["O", 0.4318, 0.02, 0.6983], ["Y", 0.968, 0.8952, 0.7245], ["Y", 0.2136, 0.4619, 0.7216], ["O", 0.482, 0.8868, 0.8762], ["N", 0.1533, 0.8283, 0.9663], ["O", 0.3619, 0.2215, 0.6463], ["O", 0.6149, 0.5601, 0.7845], ["Y", 0.5483, 0.8676, 0.7483], ["O", 0.6809, 0.8622, 0.9646], ["Si", 0.4325, 0.3777, 0.6661], ["O", 0.003, 0.5299, 0.9639], ["O", 0.312, 0.3433, 0.6925], ["Y", 0.8052, 0.4815, 0.6772], ["N", 0.8226, 0.7666, 0.8183], ["O", 0.1377, 0.8244, 0.6416], ["O", 0.5691, 0.4191, 0.6885], ["Si", 0.9854, 0.7275, 0.8844], ["O", 0.0827, 0.5379, 0.7568], ["Si", 0.3035, 0.9717, 0.9524], ["O", 0.6983, 0.2405, 0.6902], ["Y", 0.5303, 0.8827, 0.9281], ["O", 0.16, 0.3422, 0.867], ["Y", 0.7035, 0.309, 0.7653], ["Y", 0.3758, 0.3417, 0.8693], ["Si", 0.0073, 0.6093, 0.7342], ["O", 0.3173, 0.1237, 0.9638], ["O", 0.0962, 0.157, 0.7989], ["O", 0.6968, 0.8569, 0.6429], ["Y", 0.0648, 0.9587, 0.828], ["O", 0.8558, 0.6663, 0.962], ["O", 0.4523, 0.6354, 0.7314], ["Si", 0.0082, 0.3317, 0.6572], ["O", 0.5976, 0.112, 0.9139], ["O", 0.2909, 0.4496, 0.9143], ["Y", 0.7441, 0.8415, 0.8629], ["O", 0.4843, 0.2733, 0.9077], ["O", 0.8385, 0.297, 0.8591], ["O", 0.2624, 0.6216, 0.8781], ["O", 0.5939, 0.7913, 0.7891], ["O", 0.1421, 0.4646, 0.8087], ["Si", 0.6162, 0.2627, 0.9245], ["Si", 0.3337, 0.5003, 0.9498], ["O", 0.8474, 0.7498, 0.891], ["Y", 0.3328, 0.1564, 0.712], ["O", 0.4849, 0.5068, 0.6422], ["O", 0.9693, 0.9926, 0.9633], ["O", 0.0211, 0.4302, 0.9029], ["O", 0.4565, 0.98, 0.966], ["O", 0.0273, 0.688, 0.916], ["Si", 0.7879, 0.9953, 0.6646], ["O", 0.3942, 0.3987, 0.8238], ["Si", 0.5779, 0.086, 0.6781], ["O", 0.1393, 0.7097, 0.8017], ["Si", 0.013, 0.6776, 0.951], ["N", 0.023, 0.3619, 0.6926], ["O", 0.9805, 0.4619, 0.6413], ["Si", 0.7182, 0.7409, 0.788], ["N", 0.4915, 0.5016, 0.9582], ["Y", 0.3953, 0.0356, 0.8786], ["O", 0.0203, 0.2534, 0.7495], ["O", 0.538, 0.7044, 0.8986], ["Si", 0.0573, 0.5369, 0.7933], ["Si", 0.8326, 0.0009, 0.9488], ["O", 0.6915, 0.1064, 0.7524], ["O", 0.9895, 0.9645, 0.6422], ["Y", 0.5938, 0.5279, 0.7339], ["Y", 0.3918, 0.5635, 0.8004], ["O", 0.8705, 0.6784, 0.6402], ["O", 0.8862, 0.4549, 0.7995], ["N", 0.3473, 0.6622, 0.9593], ["N", 0.8602, 0.1597, 0.6449], ["O", 0.1879, 0.3579, 0.9644], ["O", 0.9199, 0.5685, 0.8665], ["O", 0.2887, 0.3704, 0.7642], ["O", 0.3474, 0.8489, 0.7607], ["O", 0.3248, 0.6942, 0.6444], ["Y", 0.2708, 0.8107, 0.6768], ["Y", 0.7255, 0.5088, 0.8287], ["O", 0.6079, 0.5064, 0.8693], ["O", 0.1142, 0.8561, 0.8664], ["O", 0.8951, 0.7372, 0.6892], ["O", 0.1527, 0.3452, 0.6409], ["Y", 0.3819, 0.2279, 0.7968], ["Si", 0.206, 0.8357, 0.7759], ["O", 0.6443, 0.3088, 0.9599], ["O", 0.7632, 0.4025, 0.9094], ["O", 0.14, 0.9437, 0.6877]]}, "structure_after_r2scan": {"lattice_angstrom": [[9.228, 5.328, 0.0], [-9.228, 5.328, 0.0], [0.0, 0.0, 45.207]], "sites_fractional": [["Si", 0.9977, 0.4951, 0.6049], ["Si", 0.1637, 0.8309, 0.6046], ["Si", 0.0025, 0.9958, 0.606], ["Si", 0.1682, 0.3373, 0.6053], ["Si", 0.3344, 0.6713, 0.6085], ["Si", 0.3421, 0.1794, 0.6097], ["Si", 0.5006, 0.5034, 0.606], ["Si", 0.6738, 0.8368, 0.6066], ["Si", 0.5065, 0.0066, 0.6081], ["Si", 0.6709, 0.3394, 0.6063], ["Si", 0.8399, 0.6678, 0.6051], ["Si", 0.8382, 0.164, 0.6062], ["C", 0.1666, 0.6656, 0.5926], ["C", 0.3363, 0.0046, 0.5956], ["C", 0.1704, 0.1682, 0.5944], ["C", 0.3352, 0.5048, 0.5927], ["C", 0.5043, 0.8375, 0.5942], ["C", 0.5022, 0.3372, 0.5923], ["C", 0.6698, 0.6683, 0.5933], ["C", 0.8379, 0.9995, 0.5918], ["C", 0.671, 0.1691, 0.5934], ["C", 0.8364, 0.5015, 0.5912], ["C", 0.0028, 0.8346, 0.5903], ["C", 0.0005, 0.3315, 0.591], ["Si", 0.1664, 0.6659, 0.5507], ["Si", 0.3342, 0.0017, 0.5516], ["Si", 0.1677, 0.1667, 0.5513], ["Si", 0.3335, 0.5013, 0.5508], ["Si", 0.5008, 0.8342, 0.5515], ["Si", 0.4998, 0.3336, 0.5508], ["Si", 0.667, 0.6668, 0.5509], ["Si", 0.8341, 0.9999, 0.5504], ["Si", 0.6675, 0.1668, 0.5511], ["Si", 0.8338, 0.5001, 0.5501], ["Si", 0.0002, 0.8334, 0.5497], ["Si", 0.9995, 0.3326, 0.55], ["C", 0.1667, 0.5, 0.5367], ["C", 0.3333, 0.8333, 0.5367], ["C", 0.1667, 1.0, 0.5367], ["C", 0.3333, 0.3333, 0.5367], ["C", 0.5, 0.6667, 0.5367], ["C", 0.5, 0.1667, 0.5367], ["C", 0.6667, 0.5, 0.5367], ["C", 0.8333, 0.8333, 0.5367], ["C", 0.6667, 1.0, 0.5367], ["C", 0.8333, 0.3333, 0.5367], ["C", 0.0, 0.6667, 0.5367], ["C", 0.0, 0.1667, 0.5367], ["Si", 0.1667, 0.5, 0.4948], ["Si", 0.3333, 0.8333, 0.4948], ["Si", 0.1667, 1.0, 0.4948], ["Si", 0.3333, 0.3333, 0.4948], ["Si", 0.5, 0.6667, 0.4948], ["Si", 0.5, 0.1667, 0.4948], ["Si", 0.6667, 0.5, 0.4948], ["Si", 0.8333, 0.8333, 0.4948], ["Si", 0.6667, 1.0, 0.4948], ["Si", 0.8333, 0.3333, 0.4948], ["Si", 0.0, 0.6667, 0.4948], ["Si", 0.0, 0.1667, 0.4948], ["C", 0.1667, 0.6667, 0.4809], ["C", 0.3333, 0.0, 0.4809], ["C", 0.1667, 0.1667, 0.4809], ["C", 0.3333, 0.5, 0.4809], ["C", 0.5, 0.8333, 0.4809], ["C", 0.5, 0.3333, 0.4809], ["C", 0.6667, 0.6667, 0.4809], ["C", 0.8333, 0.0, 0.4809], ["C", 0.6667, 0.1667, 0.4809], ["C", 0.8333, 0.5, 0.4809], ["C", 0.0, 0.8333, 0.4809], ["C", 0.0, 0.3333, 0.4809], ["Si", 0.1667, 0.6667, 0.4391], ["Si", 0.3333, 0.0, 0.4391], ["Si", 0.1667, 0.1667, 0.4391], ["Si", 0.3333, 0.5, 0.4391], ["Si", 0.5, 0.8333, 0.4391], ["Si", 0.5, 0.3333, 0.4391], ["Si", 0.6667, 0.6667, 0.4391], ["Si", 0.8333, 0.0, 0.4391], ["Si", 0.6667, 0.1667, 0.4391], ["Si", 0.8333, 0.5, 0.4391], ["Si", 0.0, 0.8333, 0.4391], ["Si", 0.0, 0.3333, 0.4391], ["C", 1.0, 0.5, 0.4253], ["C", 0.1667, 0.8333, 0.4253], ["C", 0.0, 0.0, 0.4253], ["C", 0.1667, 0.3333, 0.4253], ["C", 0.3333, 0.6667, 0.4253], ["C", 0.3333, 0.1667, 0.4253], ["C", 0.5, 0.5, 0.4253], ["C", 0.6667, 0.8333, 0.4253], ["C", 0.5, 1.0, 0.4253], ["C", 0.6667, 0.3333, 0.4253], ["C", 0.8333, 0.6667, 0.4253], ["C", 0.8333, 0.1667, 0.4253], ["Si", 1.0, 0.5, 0.3834], ["Si", 0.1667, 0.8333, 0.3834], ["Si", 0.0, 0.0, 0.3834], ["Si", 0.1667, 0.3333, 0.3834], ["Si", 0.3333, 0.6667, 0.3834], ["Si", 0.3333, 0.1667, 0.3834], ["Si", 0.5, 0.5, 0.3834], ["Si", 0.6667, 0.8333, 0.3834], ["Si", 0.5, 1.0, 0.3834], ["Si", 0.6667, 0.3333, 0.3834], ["Si", 0.8333, 0.6667, 0.3834], ["Si", 0.8333, 0.1667, 0.3834], ["C", 0.1667, 0.6667, 0.3695], ["C", 0.3333, 0.0, 0.3695], ["C", 0.1667, 0.1667, 0.3695], ["C", 0.3333, 0.5, 0.3695], ["C", 0.5, 0.8333, 0.3695], ["C", 0.5, 0.3333, 0.3695], ["C", 0.6667, 0.6667, 0.3695], ["C", 0.8333, 0.0, 0.3695], ["C", 0.6667, 0.1667, 0.3695], ["C", 0.8333, 0.5, 0.3695], ["C", 0.0, 0.8333, 0.3695], ["C", 0.0, 0.3333, 0.3695], ["H", 0.1667, 0.6667, 0.3458], ["H", 0.3333, 0.0, 0.3458], ["H", 0.1667, 0.1667, 0.3458], ["H", 0.3333, 0.5, 0.3458], ["H", 0.5, 0.8333, 0.3458], ["H", 0.5, 0.3333, 0.3458], ["H", 0.6667, 0.6667, 0.3458], ["H", 0.8333, 0.0, 0.3458], ["H", 0.6667, 0.1667, 0.3458], ["H", 0.8333, 0.5, 0.3458], ["H", 0.0, 0.8333, 0.3458], ["H", 0.0, 0.3333, 0.3458], ["Si", 0.9987, 0.5018, 0.9998], ["Si", 0.1609, 0.8288, 0.0037], ["Si", 0.9945, 0.9975, 0.0001], ["Si", 0.1682, 0.3361, 0.0], ["Si", 0.3331, 0.6651, 0.9973], ["Si", 0.3276, 0.1598, 0.9995], ["Si", 0.4967, 0.4978, 0.9963], ["Si", 0.665, 0.8344, 0.001], ["Si", 0.4918, 0.9947, 0.0024], ["Si", 0.6587, 0.3258, 0.9967], ["Si", 0.8313, 0.6642, 0.9995], ["Si", 0.832, 0.1633, 0.9999], ["C", 0.166, 0.6636, 0.0146], ["C", 0.3286, 0.9977, 0.016], ["C", 0.1633, 0.1646, 0.0127], ["C", 0.3343, 0.5003, 0.014], ["C", 0.4976, 0.8312, 0.0139], ["C", 0.4962, 0.3299, 0.0116], ["C", 0.6647, 0.6648, 0.0119], ["C", 0.8314, 0.999, 0.0151], ["C", 0.6638, 0.164, 0.0123], ["C", 0.8266, 0.4943, 0.0125], ["C", 0.9938, 0.8311, 0.0146], ["C", 0.9976, 0.333, 0.0125], ["Si", 0.1672, 0.6654, 0.0558], ["Si", 0.3325, 0.9998, 0.0567], ["Si", 0.1664, 0.1664, 0.0552], ["Si", 0.334, 0.5005, 0.0552], ["Si", 0.4991, 0.8322, 0.0557], ["Si", 0.4992, 0.333, 0.0545], ["Si", 0.6661, 0.6658, 0.0549], ["Si", 0.8331, 0.9999, 0.0562], ["Si", 0.6664, 0.1667, 0.0552], ["Si", 0.8314, 0.4984, 0.055], ["Si", 0.9981, 0.8329, 0.0561], ["Si", 0.9998, 0.3337, 0.0552], ["C", 0.1667, 0.5, 0.0695], ["C", 0.3333, 0.8333, 0.0695], ["C", 0.1667, 1.0, 0.0695], ["C", 0.3333, 0.3333, 0.0695], ["C", 0.5, 0.6667, 0.0695], ["C", 0.5, 0.1667, 0.0695], ["C", 0.6667, 0.5, 0.0695], ["C", 0.8333, 0.8333, 0.0695], ["C", 0.6667, 1.0, 0.0695], ["C", 0.8333, 0.3333, 0.0695], ["C", 0.0, 0.6667, 0.0695], ["C", 0.0, 0.1667, 0.0695], ["Si", 0.1667, 0.5, 0.1114], ["Si", 0.3333, 0.8333, 0.1114], ["Si", 0.1667, 1.0, 0.1114], ["Si", 0.3333, 0.3333, 0.1114], ["Si", 0.5, 0.6667, 0.1114], ["Si", 0.5, 0.1667, 0.1114], ["Si", 0.6667, 0.5, 0.1114], ["Si", 0.8333, 0.8333, 0.1114], ["Si", 0.6667, 1.0, 0.1114], ["Si", 0.8333, 0.3333, 0.1114], ["Si", 0.0, 0.6667, 0.1114], ["Si", 0.0, 0.1667, 0.1114], ["C", 0.1667, 0.6667, 0.1253], ["C", 0.3333, 0.0, 0.1253], ["C", 0.1667, 0.1667, 0.1253], ["C", 0.3333, 0.5, 0.1253], ["C", 0.5, 0.8333, 0.1253], ["C", 0.5, 0.3333, 0.1253], ["C", 0.6667, 0.6667, 0.1253], ["C", 0.8333, 0.0, 0.1253], ["C", 0.6667, 0.1667, 0.1253], ["C", 0.8333, 0.5, 0.1253], ["C", 0.0, 0.8333, 0.1253], ["C", 0.0, 0.3333, 0.1253], ["Si", 0.1667, 0.6667, 0.1671], ["Si", 0.3333, 0.0, 0.1671], ["Si", 0.1667, 0.1667, 0.1671], ["Si", 0.3333, 0.5, 0.1671], ["Si", 0.5, 0.8333, 0.1671], ["Si", 0.5, 0.3333, 0.1671], ["Si", 0.6667, 0.6667, 0.1671], ["Si", 0.8333, 0.0, 0.1671], ["Si", 0.6667, 0.1667, 0.1671], ["Si", 0.8333, 0.5, 0.1671], ["Si", 0.0, 0.8333, 0.1671], ["Si", 0.0, 0.3333, 0.1671], ["C", 1.0, 0.5, 0.1809], ["C", 0.1667, 0.8333, 0.1809], ["C", 0.0, 0.0, 0.1809], ["C", 0.1667, 0.3333, 0.1809], ["C", 0.3333, 0.6667, 0.1809], ["C", 0.3333, 0.1667, 0.1809], ["C", 0.5, 0.5, 0.1809], ["C", 0.6667, 0.8333, 0.1809], ["C", 0.5, 1.0, 0.1809], ["C", 0.6667, 0.3333, 0.1809], ["C", 0.8333, 0.6667, 0.1809], ["C", 0.8333, 0.1667, 0.1809], ["Si", 1.0, 0.5, 0.2228], ["Si", 0.1667, 0.8333, 0.2228], ["Si", 0.0, 0.0, 0.2228], ["Si", 0.1667, 0.3333, 0.2228], ["Si", 0.3333, 0.6667, 0.2228], ["Si", 0.3333, 0.1667, 0.2228], ["Si", 0.5, 0.5, 0.2228], ["Si", 0.6667, 0.8333, 0.2228], ["Si", 0.5, 1.0, 0.2228], ["Si", 0.6667, 0.3333, 0.2228], ["Si", 0.8333, 0.6667, 0.2228], ["Si", 0.8333, 0.1667, 0.2228], ["C", 0.1667, 0.6667, 0.2367], ["C", 0.3333, 0.0, 0.2367], ["C", 0.1667, 0.1667, 0.2367], ["C", 0.3333, 0.5, 0.2367], ["C", 0.5, 0.8333, 0.2367], ["C", 0.5, 0.3333, 0.2367], ["C", 0.6667, 0.6667, 0.2367], ["C", 0.8333, 0.0, 0.2367], ["C", 0.6667, 0.1667, 0.2367], ["C", 0.8333, 0.5, 0.2367], ["C", 0.0, 0.8333, 0.2367], ["C", 0.0, 0.3333, 0.2367], ["H", 0.1667, 0.6667, 0.2604], ["H", 0.3333, 0.0, 0.2604], ["H", 0.1667, 0.1667, 0.2604], ["H", 0.3333, 0.5, 0.2604], ["H", 0.5, 0.8333, 0.2604], ["H", 0.5, 0.3333, 0.2604], ["H", 0.6667, 0.6667, 0.2604], ["H", 0.8333, 0.0, 0.2604], ["H", 0.6667, 0.1667, 0.2604], ["H", 0.8333, 0.5, 0.2604], ["H", 0.0, 0.8333, 0.2604], ["H", 0.0, 0.3333, 0.2604], ["N", 0.8454, 0.4999, 0.7322], ["O", 0.3186, 0.1366, 0.8478], ["O", 0.492, 0.2668, 0.7486], ["O", 0.9364, 0.0545, 0.8479], ["O", 0.8348, 0.1436, 0.9635], ["O", 0.0841, 0.777, 0.7496], ["Y", 0.9912, 0.2653, 0.8312], ["O", 0.2239, 0.9703, 0.7938], ["O", 0.673, 0.3541, 0.6411], ["O", 0.6143, 0.3073, 0.8077], ["O", 0.3153, 0.9303, 0.9186], ["O", 0.1395, 0.6466, 0.7065], ["Si", 0.4432, 0.7203, 0.873], ["O", 0.8935, 0.0031, 0.693], ["O", 0.6598, 0.981, 0.6866], ["Si", 0.1783, 0.4658, 0.8908], ["Y", 0.8576, 0.1761, 0.7167], ["O", 0.165, 0.1006, 0.7432], ["Si", 0.8805, 0.4163, 0.8842], ["Si", 0.1531, 0.2217, 0.7641], ["O", 0.5102, 0.0207, 0.6453], ["O", 0.8106, 0.8403, 0.7578], ["O", 0.788, 0.973, 0.9152], ["Y", 0.6535, 0.5827, 0.9181], ["O", 0.5021, 0.687, 0.8437], ["Si", 0.0084, 0.8342, 0.6612], ["O", 0.4384, 0.0075, 0.6996], ["Y", 0.9748, 0.8928, 0.7248], ["Y", 0.2151, 0.4657, 0.7205], ["O", 0.4988, 0.8925, 0.8755], ["N", 0.1522, 0.8275, 0.9659], ["O", 0.3653, 0.2197, 0.647], ["O", 0.6318, 0.5799, 0.7817], ["Y", 0.549, 0.8696, 0.7493], ["O", 0.6821, 0.8617, 0.9642], ["Si", 0.4417, 0.3771, 0.6664], ["O", 0.0015, 0.5309, 0.9638], ["O", 0.3273, 0.347, 0.6943], ["Y", 0.809, 0.4775, 0.6783], ["N", 0.8191, 0.7737, 0.821], ["O", 0.1388, 0.8182, 0.6413], ["O", 0.5785, 0.4206, 0.6889], ["Si", 0.9793, 0.7277, 0.8836], ["O", 0.106, 0.543, 0.7565], ["Si", 0.3032, 0.9689, 0.9519], ["O", 0.6995, 0.2344, 0.6905], ["Y", 0.5262, 0.8805, 0.929], ["O", 0.1661, 0.3551, 0.8651], ["Y", 0.7165, 0.3097, 0.7658], ["Y", 0.3718, 0.3372, 0.8707], ["Si", 0.0243, 0.6092, 0.7341], ["O", 0.3157, 0.1205, 0.9635], ["O", 0.1198, 0.1695, 0.7983], ["O", 0.7008, 0.8559, 0.6428], ["Y", 0.0621, 0.9619, 0.8279], ["O", 0.8539, 0.6664, 0.962], ["O", 0.4531, 0.6378, 0.7323], ["Si", 0.0094, 0.3299, 0.6569], ["O", 0.6064, 0.111, 0.9154], ["O", 0.2877, 0.4496, 0.9141], ["Y", 0.7542, 0.8703, 0.865], ["O", 0.4765, 0.2519, 0.9071], ["O", 0.8398, 0.2939, 0.8601], ["O", 0.2703, 0.6326, 0.879], ["O", 0.5969, 0.7974, 0.7901], ["O", 0.1783, 0.482, 0.809], ["Si", 0.6166, 0.2599, 0.9245], ["Si", 0.3314, 0.4993, 0.9496], ["O", 0.8446, 0.755, 0.8902], ["Y", 0.3349, 0.1429, 0.7107], ["O", 0.4873, 0.504, 0.6424], ["O", 0.9702, 0.9929, 0.9634], ["O", 0.0247, 0.4399, 0.9021], ["O", 0.4546, 0.9778, 0.9664], ["O", 0.0204, 0.6895, 0.9157], ["Si", 0.7961, 0.9938, 0.6643], ["O", 0.4363, 0.4112, 0.8247], ["Si", 0.5831, 0.0787, 0.6786], ["O", 0.1112, 0.6904, 0.8015], ["Si", 0.0112, 0.6778, 0.9506], ["N", 0.0225, 0.3589, 0.6923], ["O", 0.9816, 0.4603, 0.6413], ["Si", 0.7313, 0.7603, 0.7887], ["N", 0.4887, 0.5002, 0.9583], ["Y", 0.4033, 0.0372, 0.8788], ["O", 0.0428, 0.26, 0.748], ["O", 0.5389, 0.7069, 0.9009], ["Si", 0.0721, 0.5257, 0.7925], ["Si", 0.8345, 0.0021, 0.9488], ["O", 0.6971, 0.1055, 0.7522], ["O", 0.9938, 0.9633, 0.6424], ["Y", 0.5479, 0.4926, 0.7352], ["Y", 0.4114, 0.5697, 0.8007], ["O", 0.8703, 0.6795, 0.6406], ["O", 0.9111, 0.3947, 0.7984], ["N", 0.3467, 0.6613, 0.9595], ["N", 0.8645, 0.1579, 0.6447], ["O", 0.1866, 0.3567, 0.9643], ["O", 0.9115, 0.5675, 0.8663], ["O", 0.3132, 0.3736, 0.7632], ["O", 0.3511, 0.8392, 0.767], ["O", 0.3277, 0.6886, 0.6439], ["Y", 0.2784, 0.8074, 0.6755], ["Y", 0.6909, 0.5161, 0.8308], ["O", 0.5972, 0.4988, 0.8744], ["O", 0.1099, 0.8573, 0.8662], ["O", 0.9127, 0.7336, 0.6899], ["O", 0.1556, 0.3457, 0.6412], ["Y", 0.3909, 0.2186, 0.7985], ["Si", 0.2028, 0.8259, 0.7782], ["O", 0.6428, 0.3088, 0.96], ["O", 0.7611, 0.4002, 0.9095], ["O", 0.1507, 0.9457, 0.6868]]}, "definitions": "The barrier for holes is the channel's valence edge less the insulator's, and that for electrons is the insulator's conduction edge less the channel's. By our own rule, the glass's valence edge passes over one filled level for every 20 anions, which in oxides usually puts it 0.2 to 0.7 eV under the highest, and with nitrogen can put it further. Its conduction edge passes over up to as many empty levels that are spread over fewer than ten atoms.", "run_times": ["r²SCAN and HSE06 on the channel's crystal (8 atoms): 8 s on 16 vCPUs (Intel Xeon).", "melt, quench and vibrations of the glass with PET-MAD, 6 runs (112 atoms): 2,660 to 3,033 s each on 4 vCPUs (AMD EPYC).", "r²SCAN relaxation of the glass in the DFT code, 6 runs (112 atoms): 192 to 630 s each on 16 vCPUs (AMD EPYC, Intel Xeon).", "levels of the glass in the DFT code, once with HSE06 and twice with dielectric-dependent PBE0, 6 runs (112 atoms): 183 to 418 s each on 16 vCPUs (AMD EPYC, Intel Xeon).", "melt and quench of the insulator on the channel with PET-MAD, 10 runs (281 atoms): 940 to 2,729 s each on 16 vCPUs (AMD EPYC, Intel Xeon).", "r²SCAN relaxation of the stack in the DFT code, 10 runs (377 atoms): 200 to 471 s each on 16 vCPUs (AMD EPYC, Intel Xeon)."]}